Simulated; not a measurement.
{"formula": "TlCeO(PO4)", "space_group": "C2/c", "property": "orbital make-up of the electronic states", "method": {"name": "r²SCAN, with Löwdin's projections of the states", "program": "our DFT code", "known_error": "In our tests on 61 crystals, our DFT code and VASP agreed within 0.05 eV on a centre and 1 point on a share nine times in ten, but another choice of orbitals often changes a share by 10 to 60% of itself, and typically moves a centre by 0.1 eV, or by 0.3 for an early metal's d and 0.7 for a metal's p."}, "notes": ["Our DFT code projects the states on free atoms' orbitals, made orthogonal by Löwdin's method, and our own script averages over energy, so counts and shares are approximate.", "A shell's centre is the mean energy of the middle 80% of its filled states, over all its element's atoms, and its marks are the means around their 10% and 90% points. Its count includes its share of the bonds, so a formally empty shell has one too.", "What a shell has below the lowest energy that is counted, as in the 2s bands of N, O and F, is left out, so its count can be short.", "Energies are from the valence-band top, and states are counted down to −12 eV, or −17 for Tl 6s. A shell may have gaps between its marks, so its centre is a mean and needn't be a level. Weight in a distant band can pull a mark far out, and the centre too.", "The shares of the highest filled and the lowest empty state are means over any states that are degenerate with them. Those within 0.3 eV can differ, since a flatter band nearby can outweigh that state.", "The rest of the states lies in shells that aren't named, such as most elements' outer s, or in no orbital, as between the atoms. Most metals' empty p shells aren't projected on, so their neighbours' counts and shares take in part of that weight.", "The d shell of Ce is wide enough to take in part of the neighbours' states, so its weight in the filled states can be too high.", "These states are calculated without spin–orbit coupling, which would split Ce 4f and Tl 6p.", "The remaining notes are on the crystal's structure and ground state.", "The gap in r²SCAN is typically 20 to 30% too narrow, by our tests.", "With spin–orbit coupling a gap in r²SCAN is usually too narrow, so it needn't be nearer the real one than the gap without."], "values": {"filled_shells": {"Tl 6s": {"electrons_per_atom": 1.9, "centre_eV": -2.4, "lower_mark_eV": -4.9, "upper_mark_eV": -0.2}, "Tl 6p": {"electrons_per_atom": 0.5, "centre_eV": -2.77, "lower_mark_eV": -5.2, "upper_mark_eV": -1.0}, "Ce 5d": {"electrons_per_atom": 1.4, "centre_eV": -3.51, "lower_mark_eV": -6.2, "upper_mark_eV": -1.5}, "Ce 4f": {"electrons_per_atom": 0.9, "centre_eV": -1.58, "lower_mark_eV": -3.6, "upper_mark_eV": -0.6}, "P 3p": {"electrons_per_atom": 1.0, "centre_eV": -5.05, "lower_mark_eV": -5.6, "upper_mark_eV": -3.2}, "O 2p": {"electrons_per_atom": 4.8, "centre_eV": -2.6, "lower_mark_eV": -5.6, "upper_mark_eV": -0.7}}, "shares_within_0.3_eV_of_the_valence_band_top_percent": {"O 2p": 61, "Tl 6s": 31, "Ce 4f": 3, "Ce 5d": 1, "Tl 6p": 1, "the rest": 2}, "shares_within_0.3_eV_of_the_conduction_band_bottom_percent": {"Ce 4f": 97, "O 2p": 2}, "shares_of_the_highest_filled_state_percent": {"O 2p": 60, "Tl 6s": 33, "Ce 4f": 5, "Tl 6p": 1, "the rest": 2}, "shares_of_the_lowest_empty_state_percent": {"Ce 4f": 99}}, "structure": {"cell": {"a": 7.315, "b": 9.84, "c": 7.941, "beta": 115.78}, "sites": [["Tl", "4e", 0, 0.3341, 0.25], ["Ce", "4a", 0, 0, 0], ["P", "4e", 0, 0.6893, 0.25], ["O", "4e", 0, 0.0686, 0.25], ["O", "8f", 0.0763, 0.2189, 0.6344], ["O", "8f", 0.1746, 0.4024, 0.8824]], "relaxed_in": "r²SCAN", "starting_structure": "a calculated one from the Alexandria database"}, "ground_state": {"method": "r²SCAN", "program": "our DFT code", "energy_above_hull_meV_per_atom": 52, "magnetic_order": "none"}, "run_times": {"this_property": ["Our DFT code, r²SCAN single point with density of states (16 atoms, 100 k-points, 800-point k-mesh for the density of states): 27 s on 16 vCPUs (Intel Xeon)."]}}